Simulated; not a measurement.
{"title": "A matched pair for the selective deposition of Mo: MoCl₅, with EtOH as the inhibitor, on Mo(110) and on hydroxylated Si₃N₄", "precursor": "MoCl₅ [molybdenum pentachloride]", "inhibitor": "EtOH [ethanol]", "co-reactant": "H₂ [hydrogen]", "series": ["Selective deposition: MoCl₅ [molybdenum pentachloride], after each inhibitor, on two surfaces. The first is bare Mo(110), and the second is β-Si₃N₄(0001) with 6.0 OH and 6.0 NH per nm²", "Selective deposition: MoCl₅ [molybdenum pentachloride], after EtOH [ethanol], on two surfaces. The first is bare Mo(110), and the second is each member in turn"], "method": "Plane-wave PAW DFT, on periodic slabs. Learned potentials quenched any glass and proposed the poses and paths, and r²SCAN+rVV10 refined the lowest, so it gives the structures, bond lengths and charges. The other functionals' energies are single points on those structures, with hybrids only where the slab has a gap. A lower pose or path may exist, and only a few sorts of first reaction were searched. On a layer those were up to three sorts at what is left of the surface, and one attack on the inhibitor.", "known_errors": "Such calculations failed our test of whether they predict a measured selectivity. A kinetic rule, which we fixed beforehand, turned their energies into a call of growth on one surface, on the other, or with no selectivity. It was right for 22 of 50 published cases (44%), where always saying “no selectivity” is right for 25. Of the 25 selective cases it got 6 and had 3 backwards, and it called 9 of the other 25 selective. Where all the functionals agreed it was right for 19 of 38. On 24 further cases it got 11, as does that same guess. This tests the slabs, the energies and that rule together, and says nothing of any one energy's accuracy. The simpler comparisons of rates that are given here weren't tested themselves, and neither they nor the methods' agreement should be read as a forecast of whether or where a film grows. Each surface is one small, ideal patch, which is taken to stay as it is. A rate is that of the most reactive site that was found, however scarce, so a face with few such sites can seem as reactive as one with many. Steps, grain boundaries, dirt, later reactions, the precursor's decomposition in the gas and the growth of nuclei are left out, so a ratio of first steps' rates isn't a film's selectivity. This method's transition states missed our check against measurements: r²SCAN+rVV10 put 18 of 19, mostly of small molecules on silicon and metals, lower against the gas than experiments do, and was off by 0.38 eV on average (76% of their mean size, or 3.7 decades in a rate at 250 °C), and rev-vdW-DF2 by 0.30 eV (59%). A second check judged r²SCAN+rVV10's mean errors by pass marks that we fixed beforehand. Its measurements are mostly of small molecules, and its desorptions mostly of weakly bound ones, near 200 K. The 55 free-energy barriers to desorption from metals were 22% off, mostly too high, which passes, but is no better than guessing one value for all (rev-vdW-DF2 was 30% off, mostly too low, and misses). Without Au and Ag r²SCAN+rVV10's error is 32%, which would miss. The 31 on bare oxides and graphite were 18% off, which passes (rev-vdW-DF2 was 29% off, and misses). The 20 prefactors of desorption were 1.5 decades off, mostly too high, which only just passes, but is no better than guessing one value for all. The 16 free-energy barriers to a first reaction on metals were 26% off, mostly too low, which misses (rev-vdW-DF2 was 26% off, mostly too low, and misses). The 14 free-energy barriers to a layer's decomposition on metals were 51% off, mostly too high, which misses, and is no better than guessing one value for all (rev-vdW-DF2 was 50% off, and misses). The worst was four times too high, in a perfect layer that left its fragments no free site, and 3 more layers gave no value. The 10 chances that a precursor reacts at a collision were 4.2 decades off, too high in 8, which misses, and is no better than guessing one value for all (rev-vdW-DF2 was 4.0 decades off, too high in 8, and misses). About half of those references are our estimates from the dose that saturates a face, whereas the calculation is for its best site. The 12 chances that H₂ or CH₄ reacts at a collision with a metal were 1.6 decades off, too high in 12, which passes (rev-vdW-DF2 was 1.0 decades off, too high in 10, and passes). The 43 full layers' densities were 27% off, which misses. On metals the outcome was right for 42 of 43 molecules that react on heating, and 18 of 27 that leave whole, which misses. Another 5 of its slowest cases hadn't ended. No rate was checked for a precursor of Mo, Ru or Hf, on a native oxide, or for any precursor on a layer. The hydroxylated Si₃N₄ slab isn't in its lowest form. The values here count from the slab as it was prepared, unless they say otherwise.", "definitions": "Energies are electronic ones, in eV, with no zero-point term. A binding energy, a top and a reaction energy count from the surface and the molecule apart, and are negative where they lie lower. A reaction's top is its highest saddle, or what stands in for one, and its products may lie higher still. Its barrier is that top above the whole molecule's bound state, as it's given. No barrier was searched between that state and the gas or a path's start, so the desorption barrier is taken as the binding's size. A reaction's values are those of the site where its path was followed, and its product may lie lower at another. A table of the fastest reaction's rates takes each method's own fastest at each temperature. But on a layer each reaction's way in from the gas was followed too, and gives the top where it's the harder step. A layer's loss counts from the intact layer, with any co-reactant apart. It's that of one of the better-held molecules, so a weaker one may go sooner, and the last ones later. A method that has no value for it is given r²SCAN+rVV10's in the fates. Those and the uptakes are a freshly dosed layer's, before any co-reactant. A star marks what is bound to the surface, and ·H a molecule or ligand that has taken up a hydrogen.", "rates": {"about": "Rates are by transition-state theory, from each named method's energies on r²SCAN+rVV10's structures, with a value for each temperature. The spread is the range of the methods' logarithms. rev-vdW-DF2 and optB88-vdW are close kin, so their agreement shows little. Gases are ideal, with their translation, rigid rotation, symmetry number and spin. Calculated vibrations are r²SCAN+rVV10's harmonic ones, of the whole molecule and of the surface's light atoms that it engages. A small imaginary one counts as real, and any under 50 cm⁻¹ is raised to that. Vibrations from the clean face are r²SCAN+rVV10's harmonic ones for the same sort of state without the inhibitor, so they leave out any entropy that crowding takes. Estimated vibrations come from a rule of ours, which turns a gas's rigid motions into soft vibrations and is fitted to calculated ones, so their prefactors are only typical ones. On 919 calculated states, most of them outside that fit, it misses the free energy's thermal part by 12% on average (about 13-fold in a rate at 280 °C), and by far more with bulky ligands, so it's shifted to match a like calculated state where there is one. Every site is taken to cover 0.2 nm², to match the calculated one, to ignore its neighbours and to trap each molecule that strikes it while it's empty. Desorption follows from that by detailed balance. “At once” marks a constant over kT/h, about 10¹³ s⁻¹, where this theory fails and no spread is given. A reaction's rate is how fast an unreacted site is converted for good, if that were its only reaction. A product can fall back until its by-product leaves, or until a further step uses it up, which is assumed to take a second. Only the time that a site spends unreacted is counted, so a rate can exceed that step's. A reaction with no barrier, whose product lies below the bound molecule, is taken straight from the gas, with no wait as that molecule, so its rate is an upper limit. A layer's group that leaves as a molecule counts as lost only once it's in the gas. An H atom that splits off an arriving molecule on a metal is assumed not to return. The rate includes the wait for a molecule, so it can't exceed the collisions, and methods that all reach that limit may still differ on the barrier. Tunnelling, other conformers and a weakly bound molecule's free gliding are left out, so the spread isn't the whole error. These are single steps on an ideal face, and not rates of growth.", "celsius": [250, 400, 550], "pressures_Pa": {"precursor": 10, "inhibitor": 100, "co-reactant": 100}}, "surfaces": {"Mo(110)": {"is": "bare Mo(110)", "work_function_eV": {"r²SCAN+rVV10": 4.74}}, "hydroxylated Si₃N₄": {"is": "β-Si₃N₄(0001) with 6.0 OH and 6.0 NH per nm²", "note": "The crystal's own narrow channels run straight through the slab, to its held back. Its lowest empty level lies at its back.", "slab's_band_edges_from_the_vacuum_eV": {"r²SCAN+rVV10": {"highest_filled": -6.61, "lowest_empty": -1.92}, "HSE06-D3(BJ)": {"highest_filled": -7.25, "lowest_empty": -2.17}}}}, "precursor_on_the_clean_surfaces": {"Mo(110)": {"cell": "1.12 nm², 64 atoms before the gas, 3×3 k-points and 510 eV", "doubts": ["Some of these results are doubtful; see the notes after them."], "whole_molecule": {"held_by": "4 bonds between its Mo and the face's Mo and 8 bonds between its Cl and the face's Mo", "shortest_distances_Å": {"its Mo to the face's Mo": 2.58, "its Cl to the face's Mo": 2.41}, "its_most_stretched_bond": "Mo–Cl, by 16%", "bader_charge_of_the_bound_molecule_e": -1.8, "binding_energy_eV": {"r²SCAN+rVV10": -6.78, "rev-vdW-DF2": -6.31, "optB88-vdW": -6.23, "spread": "0.55 eV (8%)"}, "vibrations": "calculated", "desorption": {"log10_prefactor_per_second_at_400_C": 17.4, "log10_rate_constant_per_second": {"r²SCAN+rVV10": [-46.6, -32.3, -23.3], "rev-vdW-DF2": [-42.0, -28.8, -20.4], "optB88-vdW": [-41.3, -28.2, -19.9], "spread": [5.3, 4.1, 3.4]}}}, "fastest_reaction_by_r²SCAN+rVV10_at_400_C": {"equation": "MoCl₅ → MoCl₄* + Cl*", "doubts": ["Some of these results are doubtful; see the notes after them."], "sort": "scission of its Mo–Cl bond", "bader_charge_of_the_gas's_atoms_at_its_end_e": -2.19, "reaction_energy_eV": {"r²SCAN+rVV10": -7.56, "rev-vdW-DF2": -6.98, "optB88-vdW": -6.85, "spread": "0.71 eV (9%)"}, "vibrations": "calculated", "notes_on_the_results": {"doubts": ["No barrier was found on the path to its product, so its rate is an upper limit."]}}, "log10_rate_of_the_fastest_reaction_per_site_per_second": {"r²SCAN+rVV10": [4.1, 4.1, 4.0], "rev-vdW-DF2": [4.1, 4.1, 4.0], "optB88-vdW": [4.1, 4.1, 4.0], "spread": [0.0, 0.0, 0.0]}, "notes_on_the_results": {"doubts": ["The search for poses also met a reacted state (MoCl₅ → MoCl₃* + Cl* + Cl*) at about -7.7 eV in r²SCAN+rVV10, below the bound molecule and every product on the surface that is given. No path to it is given, so the molecule may be held more firmly than these values and rates suggest."]}}, "hydroxylated Si₃N₄": {"cell": "1.50 nm², 150 atoms before the gas, 1×1 k-points and 540 eV", "doubts": ["Some of these results are doubtful; see the notes after them."], "whole_molecule": {"held_by": "1 bond between its Mo and the face's O and 5 hydrogen bonds between its Cl and the face's H", "shortest_distances_Å": {"its Mo to the face's O": 1.87, "its Cl to the face's H": 2.06}, "its_most_stretched_bond": "Mo–Cl, by 9%", "bader_charge_of_the_bound_molecule_e": -0.36, "binding_energy_eV": {"r²SCAN+rVV10": -1.74, "rev-vdW-DF2": -1.49, "optB88-vdW": -1.75, "HSE06-D3(BJ)": -1.89, "spread": "0.40 eV (23%)"}, "vibrations": "calculated", "desorption": {"log10_prefactor_per_second_at_400_C": 18.0, "log10_rate_constant_per_second": {"r²SCAN+rVV10": [2.3, 5.9, 8.1], "rev-vdW-DF2": [4.8, 7.8, 9.6], "optB88-vdW": [2.3, 5.8, 8.0], "HSE06-D3(BJ)": [1.0, 4.8, 7.2], "spread": [3.8, 3.0, 2.4]}}}, "fastest_reaction_by_r²SCAN+rVV10_at_400_C": {"equation": "O–H* + MoCl₅ → O–MoCl₄* + HCl", "doubts": ["Its top is the highest structure on the lowest way through all that DFT's search calculated, and may be no true saddle.", "Some of these results are doubtful; see the notes after them."], "sort": "exchange of its Cl with the face's O–H", "lengths_at_its_top_Å": {"O–H, parting": 3.96, "H–Cl, forming": 1.48, "Mo–O, forming": 1.82}, "barrier_eV": {"r²SCAN+rVV10": 1.44, "rev-vdW-DF2": 1.31, "optB88-vdW": 1.37, "HSE06-D3(BJ)": 1.41, "spread": "0.13 eV (9%)"}, "top_eV": {"r²SCAN+rVV10": -0.3, "rev-vdW-DF2": -0.18, "optB88-vdW": -0.38, "HSE06-D3(BJ)": -0.48, "spread": "0.30 eV (100%)"}, "reaction_energy_with_the_by_product_in_the_gas_eV": {"r²SCAN+rVV10": -0.41, "rev-vdW-DF2": -0.28, "optB88-vdW": -0.49, "HSE06-D3(BJ)": -0.63, "spread": "0.35 eV (85%)"}, "desorption_barrier_of_the_by_product_eV": {"r²SCAN+rVV10": 0.38, "rev-vdW-DF2": 0.35, "optB88-vdW": 0.4, "HSE06-D3(BJ)": 0.4, "spread": "0.05 eV (13%)"}, "vibrations": "calculated", "log10_prefactor_per_second_at_400_C": 13.7, "notes_on_the_results": {"doubts": ["An approximate top stands in for its transition state, so its rate is rough."]}}, "log10_rate_of_the_fastest_reaction_per_site_per_second": {"r²SCAN+rVV10": [1.8, 2.7, 2.1], "rev-vdW-DF2": [2.3, 1.8, 1.4], "optB88-vdW": [2.5, 3.2, 2.6], "HSE06-D3(BJ)": [2.1, 3.7, 3.1], "spread": [0.7, 1.9, 1.7]}, "notes_on_the_results": {"doubts": ["2 of the face's protons moved to, or well towards, another atom under the bound molecule. The binding includes that, and no barrier to it was searched for."]}}}, "inhibitor_on_the_clean_surfaces": {"Mo(110)": {"cell": "1.12 nm², 64 atoms before the gas, 3×3 k-points and 540 eV", "whole_molecule": {"held_by": "2 bonds between its O and the face's Mo", "shortest_distances_Å": {"its O to the face's Mo": 2.36}, "its_most_stretched_bond": "C–O, by 3%", "bader_charge_of_the_bound_molecule_e": -0.04, "binding_energy_eV": {"r²SCAN+rVV10": -1.08, "rev-vdW-DF2": -0.92, "optB88-vdW": -0.96, "spread": "0.16 eV (15%)"}, "vibrations": "calculated", "desorption": {"log10_prefactor_per_second_at_400_C": 16.4, "log10_rate_constant_per_second": {"r²SCAN+rVV10": [7.1, 9.2, 10.5], "rev-vdW-DF2": [8.7, 10.4, 11.5], "optB88-vdW": [8.4, 10.2, 11.3], "spread": [1.6, 1.2, 1.0]}}}, "fastest_reaction_by_r²SCAN+rVV10_at_400_C": {"equation": "EtOH → OEt* + H*, by O–H scission", "sort": "scission of its O–H bond", "lengths_at_its_top_Å": {"O–H, parting": 1.18}, "bader_charge_of_the_gas's_atoms_at_its_end_e": -1.13, "barrier_eV": {"r²SCAN+rVV10": 0.26, "rev-vdW-DF2": 0.23, "optB88-vdW": 0.26, "spread": "0.03 eV (12%)"}, "top_eV": {"r²SCAN+rVV10": -0.83, "rev-vdW-DF2": -0.69, "optB88-vdW": -0.69, "spread": "0.14 eV (17%)"}, "reaction_energy_eV": {"r²SCAN+rVV10": -2.75, "rev-vdW-DF2": -2.48, "optB88-vdW": -2.53, "spread": "0.27 eV (10%)"}, "vibrations": "calculated", "log10_prefactor_per_second_at_400_C": 13.1}, "log10_rate_of_the_fastest_reaction_per_site_per_second": {"r²SCAN+rVV10": [5.5, 5.5, 5.4], "rev-vdW-DF2": [5.5, 5.5, 5.4], "optB88-vdW": [5.5, 5.5, 5.4], "spread": [0.0, 0.0, 0.0]}, "other_reactions": [{"equation": "EtOH → C₂H₅O* + H*, by C–H scission", "r²SCAN+rVV10": {"top_eV": -0.39, "reaction_energy_eV": -1.66}}]}, "hydroxylated Si₃N₄": {"cell": "1.50 nm², 150 atoms before the gas, 1×1 k-points and 540 eV", "whole_molecule": {"held_by": "2 hydrogen bonds between its O and the face's H and 1 hydrogen bond between its H and the face's O", "shortest_distances_Å": {"its O to the face's H": 1.71, "its H to the face's O": 1.89}, "bader_charge_of_the_bound_molecule_e": 0.04, "binding_energy_eV": {"r²SCAN+rVV10": -0.79, "rev-vdW-DF2": -0.73, "optB88-vdW": -0.83, "HSE06-D3(BJ)": -0.74, "ωB97M-V": -0.76, "spread": "0.10 eV (13%)"}, "vibrations": "calculated", "desorption": {"log10_prefactor_per_second_at_400_C": 16.5, "log10_rate_constant_per_second": {"r²SCAN+rVV10": [10.1, 11.6, 12.5], "rev-vdW-DF2": [10.7, 12.0, 12.8], "optB88-vdW": [9.7, 11.3, 12.2], "HSE06-D3(BJ)": [10.6, 11.9, 12.7], "ωB97M-V": [10.4, 11.8, 12.7], "spread": [1.0, 0.7, 0.6]}}}, "fastest_reaction_by_r²SCAN+rVV10_at_400_C": {"equation": "OH* + EtOH → OEt* + H₂O", "sort": "condensation of its O–H with the face's O–H group", "lengths_at_its_top_Å": {"O–H, parting": 1.15, "Si–O, parting": 1.91, "H–O, forming": 1.24, "Si–O, forming": 1.95}, "barrier_eV": {"r²SCAN+rVV10": 2.2, "rev-vdW-DF2": 2.1, "optB88-vdW": 2.17, "HSE06-D3(BJ)": 2.24, "ωB97M-V": 2.29, "spread": "0.19 eV (9%)"}, "top_eV": {"r²SCAN+rVV10": 1.41, "rev-vdW-DF2": 1.37, "optB88-vdW": 1.34, "HSE06-D3(BJ)": 1.5, "ωB97M-V": 1.53, "spread": "0.19 eV (13%)"}, "reaction_energy_with_the_by_product_in_the_gas_eV": {"r²SCAN+rVV10": -0.08, "rev-vdW-DF2": -0.08, "optB88-vdW": -0.16, "HSE06-D3(BJ)": -0.11, "ωB97M-V": -0.15, "spread": "0.08 eV"}, "desorption_barrier_of_the_by_product_eV": {"r²SCAN+rVV10": 0.55, "rev-vdW-DF2": 0.45, "optB88-vdW": 0.51, "HSE06-D3(BJ)": 0.46, "ωB97M-V": 0.52, "spread": "0.10 eV (18%)"}, "vibrations": "calculated", "log10_prefactor_per_second_at_400_C": 12.1}, "log10_rate_of_the_fastest_reaction_per_site_per_second": {"r²SCAN+rVV10": [-12.8, -9.8, -7.9], "rev-vdW-DF2": [-12.5, -9.5, -7.6], "optB88-vdW": [-12.1, -9.3, -7.4], "HSE06-D3(BJ)": [-13.7, -10.5, -8.4], "ωB97M-V": [-14.0, -10.7, -8.6], "spread": [1.9, 1.4, 1.2]}, "other_reactions": [{"equation": "EtOH → OEt* + H*, by O–H scission, opening one of the face's Si–N bonds", "r²SCAN+rVV10": {"top_eV": 1.54, "reaction_energy_eV": 0.31}, "notes_on_the_results": {"doubts": ["At 400 °C its product mostly falls back."]}}]}}, "inhibitor_layers": {"Mo(110)": {"form": "a layer of C₂H₅O from EtOH, held by O–Mo bonds (EtOH → C₂H₅O* + ½ H₂)", "molecules_in_the_cell": 9, "molecules_per_nm2": 5.9, "height_Å": 4.6, "bonds_to_the_face": {"O–Mo": {"for_each_molecule": 2.9, "mean_Å": 2.21}}, "share_of_the_face_hidden_from_above": 0.95, "widest_opening_from_above_Å": 1.1, "widest_opening_with_one_missing_Å": 2.2, "energy_of_adding_the_first_eV": {"r²SCAN+rVV10": -2.02, "rev-vdW-DF2": -1.87, "optB88-vdW": -1.95, "spread": "0.15 eV (7%)"}, "loss_by_heat": {"equation": "C₂H₅O* → C₂H₅* + O*", "doubts": ["Some of these results are doubtful; see the notes after them."], "top_eV": {"r²SCAN+rVV10": 0.97, "rev-vdW-DF2": 0.91, "optB88-vdW": 0.9, "spread": "0.07 eV (7%)"}, "reaction_energy_eV": {"r²SCAN+rVV10": -0.83, "rev-vdW-DF2": -0.69, "optB88-vdW": -0.66, "spread": "0.17 eV (20%)"}, "vibrations": "calculated and estimated", "log10_rate_of_crossing_its_top_per_molecule_per_second": {"r²SCAN+rVV10": [4.6, 6.6, 7.9], "rev-vdW-DF2": [5.2, 7.1, 8.3], "optB88-vdW": [5.3, 7.2, 8.3], "spread": [0.7, 0.6, 0.4]}, "notes_on_the_results": {"doubts": ["In C₂H₅O* → C₂H₅* + O* nothing was followed to the gas. Its products were reached by no joined path, and may still lie far above their lowest places. So the molecule may decompose nearly as fast as it crosses that top.", "Its reaction energy is that of a lower form of the product, to which no way was calculated.", "The layer is crowded, in that its weakest molecule gains 1.0 eV less than a lone one in r²SCAN+rVV10. Any one molecule's loss can relieve that, so a fast loss may only thin the layer."]}}}, "hydroxylated Si₃N₄": {"no_layer": "No layer was built, since by r²SCAN+rVV10 the whole molecule leaves within a second even at 100 °C, and no reaction that was found would leave a lasting product within an hour at 1 kPa and up to 400 °C."}}, "precursor_on_a_full_layer": {"Mo(110)": {"note": "These take the layer as given, though r²SCAN+rVV10 doesn't show it to stay at 250 or 400 or 550 °C.", "cell": "1.54 nm², with 160 atoms in the slab and its layer, 2×2 k-points and a cutoff of 540 eV", "doubts": ["Some of these results are doubtful; see the notes after them."], "not_searched": ["No further reaction was searched, since in the learned potential the precursor reacts freely with the face itself."], "whole_molecule": {"held_by": "the charge that it has traded with the surface, with no bond or hydrogen bond, going by distances", "shortest_distances_Å": {"its Mo to an inhibitor's H": 2.81}, "height_of_its_Mo_above_the_undisturbed_layer's_highest_heavy_atom_Å": 2.4, "bader_charge_of_the_bound_molecule_e": -0.9, "binding_energy_eV": {"r²SCAN+rVV10": -2.65, "rev-vdW-DF2": -2.12, "optB88-vdW": -2.4, "spread": "0.53 eV (20%)"}, "vibrations": "estimated", "desorption": {"log10_prefactor_per_second_at_400_C": 16.8, "log10_rate_constant_per_second": {"r²SCAN+rVV10": [-7.3, -1.9, 1.5], "rev-vdW-DF2": [-2.2, 2.1, 4.8], "optB88-vdW": [-4.9, 0.0, 3.0], "spread": [5.1, 4.0, 3.3]}}}, "fastest_reaction_by_r²SCAN+rVV10_at_400_C": {"equation": "MoCl₅ → MoCl₄* + Cl*", "doubts": ["Some of these results are doubtful; see the notes after them."], "sort": "scission of its Mo–Cl bond", "reaction_energy_eV": {"r²SCAN+rVV10": -4.04, "rev-vdW-DF2": -3.32, "optB88-vdW": -3.22, "spread": "0.82 eV (20%)"}, "vibrations": "from the clean face and estimated", "notes_on_the_results": {"doubts": ["No barrier was found on the path to its product, so its rate is an upper limit.", "That nothing hinders its way from the gas is the learned potential's finding alone.", "The search moved inhibitors by up to 1.7 Å across the face, and the energies include that. No barrier to those moves was calculated, so the layer may block more than this shows.", "Other bonds changed too, or an inhibitor was pushed up, and the energies include that."]}}, "log10_rate_of_the_fastest_reaction_per_site_per_second": {"r²SCAN+rVV10": [4.1, 4.1, 4.0], "rev-vdW-DF2": [4.1, 4.1, 4.0], "optB88-vdW": [4.1, 4.1, 4.0], "spread": [0.0, 0.0, 0.0]}, "notes_on_the_results": {"doubts": ["The bound precursor is partly or wholly an ion, with no bond to the face or the layer. Such ions repel, so this binding holds only for about one to a cell, and doesn't show that they would fill the sites. No hybrid checked that transfer of charge, which semilocal functionals tend to overstate."]}}}, "precursor_on_a_layer_with_one_molecule_missing": {"Mo(110)": {"note": "These take the layer as given, though r²SCAN+rVV10 doesn't show it to stay at 250 or 400 or 550 °C.", "cell": "1.54 nm², with 152 atoms in the slab and its layer, 2×2 k-points and a cutoff of 540 eV", "doubts": ["Some of these results are doubtful; see the notes after them."], "whole_molecule": {"held_by": "bonding of its Mo to the face's Mo and bonding of its Cl to the face's Mo", "shortest_distances_Å": {"its Mo to the face's Mo": 2.56}, "height_of_its_Mo_above_the_undisturbed_layer's_highest_heavy_atom_Å": -1.9, "bader_charge_of_the_bound_molecule_e": -2.31, "binding_energy_eV": {"r²SCAN+rVV10": -5.56, "rev-vdW-DF2": -4.86, "optB88-vdW": -4.8, "spread": "0.76 eV (14%)"}, "vibrations": "estimated", "desorption": {"log10_prefactor_per_second_at_400_C": 18.1, "log10_rate_constant_per_second": {"r²SCAN+rVV10": [-34.2, -22.5, -15.1], "rev-vdW-DF2": [-27.4, -17.3, -10.9], "optB88-vdW": [-26.9, -16.9, -10.5], "spread": [7.3, 5.6, 4.6]}}}, "reactions": "No further reaction was searched, since in the learned potential the precursor reacts freely with the face itself. The products of scission of its Mo–Cl bond didn't keep their bonds as DFT relaxed them.", "notes_on_the_results": {"doubts": ["The search met a form of the layer that lies 0.16 eV below the one that it was given, and its energies count from that.", "The search moved inhibitors by up to 2.3 Å across the face, and the energies include that. No barrier to those moves was calculated, so the layer may block more than this shows."]}}}, "comparison": {"about": "These are calculated steps on ideal slabs, and no forecast of whether or where a film grows, even where the methods agree. A rule that we built on such steps called 22 of 50 published cases of selective deposition rightly (44%), where always saying “no selectivity” gets 25. What follows comes from the same states as the rates above. The precursor's uptake is how often an empty site gains it for at least a second. Where the bound molecule stays that long, every collision is assumed to count, less any that a calculated saddle before that state turns back. Otherwise it's the collisions times the chance of its likeliest reaction that leaves its central atom there. It has a range where a product can fall back or carry that atom off, or where the whole molecule, if it ignored its neighbours, would fill most sites but leaves within a second, as the further step that uses that state up takes a second or no time. Where r²SCAN+rVV10 has a by-product leave within that second, its calculated exit is the further step, and gives no range. By our own criterion the inhibitor stays where a lone molecule takes the layer's form within 100 s at 100 Pa, and then can't return to the gas within a second. A form that loses an H to a metal, or an acidic one to a bare metallic nitride's N or a metal's adsorbed O (whose hop to the metal is assumed), stays instead unless it's over 0.2 eV uphill in free energy, with that H adsorbed or gone as H₂ at 0.1 Pa, and always where we lack the H's energy. The layer is then taken to be complete, unless heat removes one of its molecules, or takes one over the top of a scission on a metal (other than a β hydrogen's), within a second, which may only thin it, and the precursor then has no rate. Nor has it where a form that wouldn't last crosses such a top, or loses one of two fragments other than H, sooner than it returns to the gas. Otherwise, where no form stays the surface is taken to be clean, though a few molecules may still break there, and where only another form does, whose layer wasn't calculated, the precursor has no rate. A layer is full by our own cut-off on what a further molecule gains, and a missing molecule's site is as it was before the inhibitor came. Further bonds, cross-links and reactions of a molecule's leftover ligands are left out, and only a few sorts of loss were searched. A form that has given off a by-product is assumed not to return, though on a hydroxylated oxide it might, by taking a neighbouring OH's proton.", "the_inhibitor's_fate": {"Mo(110)": {"r²SCAN+rVV10": ["thins or decomposes", "thins or decomposes", "thins or decomposes"], "rev-vdW-DF2": ["thins or decomposes", "thins or decomposes", "thins or decomposes"], "optB88-vdW": ["thins or decomposes", "thins or decomposes", "thins or decomposes"]}, "hydroxylated Si₃N₄": {"r²SCAN+rVV10": ["reacts too slowly to stay", "reacts too slowly to stay", "reacts too slowly to stay"], "rev-vdW-DF2": ["reacts too slowly to stay", "reacts too slowly to stay", "reacts too slowly to stay"], "optB88-vdW": ["reacts too slowly to stay", "reacts too slowly to stay", "reacts too slowly to stay"], "HSE06-D3(BJ)": ["reacts too slowly to stay", "reacts too slowly to stay", "reacts too slowly to stay"], "ωB97M-V": ["reacts too slowly to stay", "reacts too slowly to stay", "reacts too slowly to stay"]}}, "log10_of_the_precursor's_uptake_on_Mo(110)_over_that_on_hydroxylated Si₃N₄": {"without the inhibitor": {"r²SCAN+rVV10": [0.6, 1.4, 1.9], "rev-vdW-DF2": [1.7, 2.3, 2.7], "optB88-vdW": [0.2, 0.9, 1.5], "spread": [1.5, 1.4, 1.2]}}, "at_400_C": {"the inhibitor": "By r²SCAN+rVV10, on Mo(110) the inhibitor thins or decomposes, and on hydroxylated Si₃N₄ it reacts too slowly to stay. On Mo(110) heat breaks up a better-held molecule of the layer in very roughly 10^-7 s (C₂H₅O* → C₂H₅* + O*, -0.8 eV), though its fragments may rejoin. What that leaves can differ from the calculated gap.", "without the inhibitor": "By r²SCAN+rVV10, on Mo(110) the precursor binds by 6.8 eV and stays, and is assumed to be taken up at every collision, which is an upper limit, as any barrier on its way in is left out. On hydroxylated Si₃N₄ the precursor is taken up by reacting (O–H* + MoCl₅ → O–MoCl₄* + HCl), at very roughly 10^3 s⁻¹. On hydroxylated Si₃N₄ the top is approximate, so the rate is rough. Its calculated uptake is at least tenfold faster on Mo(110) by r²SCAN+rVV10 and rev-vdW-DF2, but within tenfold on the two by optB88-vdW. It's over 1 s⁻¹ on both by all 3 methods."}}, "run_times": {"about": "Measured hours of all the calculations that this pair draws on, most of which other records share. A card is a GPU.", "programs": ["dft", "dft", "PET-MAD-S 1.6.0", "simple-dftd3 1.7"], "r²SCAN+rVV10": {"core_hours": 1459.47}, "rev-vdW-DF2": {"core_hours": 128.95}, "optB88-vdW": {"core_hours": 131.59}, "HSE06-D3(BJ)": {"core_hours": 4.48, "card_hours": 0.06}, "ωB97M-V": {"core_hours": 0.32, "card_hours": 0.08}, "searches, and other runs": {"core_hours": 588.64, "card_hours": 0.24}}}